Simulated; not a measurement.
{"formula": "ScCu5Ga7", "space_group": "Imm2", "property": "orbital make-up of the electronic states", "method": {"name": "r²SCAN, with Löwdin's projections of the states", "program": "our DFT code", "known_error": "In our tests on 61 crystals, our DFT code and VASP agreed within 0.05 eV on a centre and 1 point on a share nine times in ten, but another choice of orbitals often changes a share by 10 to 60% of itself, and typically moves a centre by 0.1 eV, or by 0.3 for an early metal's d and 0.7 for a metal's p."}, "notes": ["Our DFT code projects the states on free atoms' orbitals, made orthogonal by Löwdin's method, and our own script averages over energy, so counts and shares are approximate.", "A shell's centre is the mean energy of the middle 80% of its filled states, over all its element's atoms, and its marks are the means around their 10% and 90% points. Its count includes its share of the bonds, so a formally empty shell has one too.", "Energies are from the Fermi level, and states are counted down to −12 eV, or −17 for Sc 3d, Ga 4s and Ga 4p. A shell may have gaps between its marks, so its centre is a mean and needn't be a level. Weight in a distant band can pull a mark far out, and the centre too.", "Densities of states are of both spins, and are converged to about 5%, except beside narrow peaks and in dips. Those at the Fermi level are averaged over about 0.1 eV, so beside a steep edge they take in its tail.", "The rest of the states lies in shells that aren't named, such as most elements' outer s, or in no orbital, as between the atoms. Most metals' empty p shells aren't projected on, so their neighbours' counts and shares take in part of that weight.", "The d shell of Sc is wide enough to take in part of the neighbours' states, so its weight in the filled states and at the Fermi level can be too high."], "structure": {"cell": {"a": 5.132, "b": 8.666, "c": 8.39}, "sites": [["Sc", "2a", 0, 0, 0], ["Cu", "2b", 0, 0.5, 0.2593], ["Cu", "8e", 0.2477, 0.2523, 0.7466], ["Ga", "2a", 0, 0, 0.3494], ["Ga", "2a", 0, 0, 0.6552], ["Ga", "2b", 0, 0.5, 0.7322], ["Ga", "4d", 0, 0.3133, 0.4893], ["Ga", "4d", 0, 0.3385, 0.0054]], "relaxed_in": "r²SCAN", "starting_structure": "a calculated one from the Alexandria database"}, "values": {"filled_shells": {"Sc 3d": {"electrons_per_atom": 2.0, "centre_eV": -2.08, "lower_mark_eV": -6.4, "upper_mark_eV": -0.3}, "Cu 3d": {"electrons_per_atom": 9.7, "centre_eV": -3.9, "lower_mark_eV": -5.1, "upper_mark_eV": -2.7}, "Ga 4s": {"electrons_per_atom": 1.1, "centre_eV": -6.92, "lower_mark_eV": -10.8, "upper_mark_eV": -1.8}, "Ga 4p": {"electrons_per_atom": 2.4, "centre_eV": -4.31, "lower_mark_eV": -9.2, "upper_mark_eV": -1.0}}, "states_at_the_fermi_level_per_eV_per_atom": 0.24, "mean_states_per_eV_per_atom_in_ranges_from_the_fermi_level": {"−1.5 to 0 eV": 0.31, "−0.3 to 0 eV": 0.26, "0 to 0.3 eV": 0.24, "0 to 1.5 eV": 0.31}, "shares_at_the_fermi_level_percent": {"Ga 4p": 44, "Sc 3d": 20, "Ga 4s": 15, "Cu 3d": 12, "the rest": 8}, "states_at_the_fermi_level_per_eV_per_atom_of_its_element": {"Sc 3d": 0.63, "Cu 3d": 0.077, "Ga 4s": 0.07, "Ga 4p": 0.2}}, "ground_state": {"method": "r²SCAN", "program": "our DFT code", "energy_above_hull_meV_per_atom": 31, "magnetic_order": "none"}, "notes_on_the_results": {"notes": ["Within 1.5 eV of the Fermi level the density of states, per eV and atom and averaged over about 0.1 eV, is highest (0.55) at the upper end of that range. Within 1.5 eV of the Fermi level it is lowest (0.23) at +0.20 eV."]}, "run_times": {"this_property": ["Our DFT code, r²SCAN single point with density of states (13 atoms, 8×8×8 k-mesh, 15×15×15 k-mesh for the density of states): 2.2 min on 16 vCPUs (AMD EPYC)."]}}